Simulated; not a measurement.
{"formula": "CuHgSeBr", "space_group": "Pmma", "property": "point defect", "of": {"defect": "Br vacancy", "site": ["Br", "2e", 0.25, 0, 0.0486]}, "method": {"name": "HSE06 supercell at one k-point, with the atoms held where r²SCAN+rVV10 left them after a search in PBEsol, and corrected for its size", "program": "VASP 6.6.1, with our DFT code for the band gap and the permittivities, and pydefect 0.10.1 for the correction", "known_error": "Seven anion vacancies' levels were 0.5 eV from measured ones on average."}, "notes": ["Charges from +1 to −1 were calculated, in a supercell of 48 atoms whose images lie 9.6 Å apart. There, at one mean-value k-point, away from Γ, VASP relaxed seven defect structures with PBEsol, and then, with r²SCAN+rVV10, the best at each charge that the defect held. A relaxation stops, often at its first step in the second functional, once it is predicted to gain under 4 meV more in the first or 8 meV in the second, and that gain is counted. One that runs out of steps may have up to 50 meV left. The size correction (after Kumagai and Oba) uses a static permittivity of 9.1 to 13.5 by axis. Of two sites it is on the one that is lowest at a charge of +1, by 0.17 eV in PBEsol. Its other charges were started only there, and on another site its levels may differ.", "VASP then ran HSE06 on three of the defect's structures and on the perfect cell, with the atoms held. Those are the states that were stable in r²SCAN or might become so, and the hybrid hasn't tested any other charge. The valence-band top is the perfect cell's highest level, moved by r²SCAN's step from its k-point to the true top, and the gap of 1.8 eV is HSE06's by our DFT code. These values leave out spin–orbit coupling, which hardly changes the ground state's gap.", "The remaining notes are on the crystal's structure and ground state.", "r²SCAN binds monovalent Cu in halides too weakly against divalent Cu and the metal, by 0.3 to 0.5 eV for each Cu atom in our tests against measurement. So it makes the real CuCl, CuBr and CuI unstable, and halides with less Cu too stable.", "r²SCAN+rVV10 puts Cu's and Ag's filled d levels too high, so such a compound's gap is typically 0.6 to 1.1 eV too narrow, and can close."], "caution": "Some of these results are doubtful; see the notes after them.", "structure": {"cell": {"a": 9.883, "b": 4.264, "c": 9.631}, "sites": [["Cu", "4i", 0.1109, 0, 0.279], ["Hg", "2b", 0, 0.5, 0], ["Hg", "2f", 0.25, 0.5, 0.7152], ["Se", "4j", -0.004, 0.5, 0.7399], ["Br", "2e", 0.25, 0, 0.0486], ["Br", "2e", 0.25, 0, 0.4878]], "relaxed_in": "r²SCAN+rVV10", "starting_structure": "a measured one from the Crystallography Open Database"}, "values": {"host_band_gap_eV": 1.82, "stable_charges": [1, 0], "further_charges_may_be_stable": true, "transition_levels": [{"charges": "+1/0", "above_valence_band_eV": null, "below_conduction_band_eV": null}]}, "ground_state": {"method": "r²SCAN+rVV10", "program": "our DFT code", "energy_above_hull_meV_per_atom": 23, "magnetic_order": "none"}, "notes_on_the_results": {"notes": ["As the Fermi level rises through the gap, the defect's charge seems to go from +1 to 0. (+1/0) isn't settled: at a charge of 0, the search for a trapped electron found only one that has at most a quarter of its orbital on any one atom, and whose depth this method can't give. It isn't known whether the defect can turn negative.", "Counting from the valence-band top, the study from r²SCAN+rVV10's energies, in the same gap, has (+1/0) not settled.", "At a charge of +1, its 2 nearest Cu (at first 2.61 Å away) move about 0.65 Å outwards.", "In HSE06 some of the charge is in a band at a charge of 0, so that state is left out.", "These further numbers aren't settled. A state at a charge of 0 isn't counted, since some of the charge is in a band. If it is counted, then by HSE06's own states, at +1, 0 and −1, (+1/0) lies 0.26 eV inside the conduction band. The energy of an electron in a wide orbital depends on the cell. At its one k-point, the perfect crystal's lowest empty level lies 0.57 eV above the conduction-band bottom, and the electron gains up to 0.11 eV by exchange with itself.", "The study in r²SCAN has these doubts, which the hybrid hasn't tested. With the Fermi level at the conduction-band bottom, Se on Br's site and a distant vacancy of Se together cost 1.9 eV less, so there this vacancy may turn into such a pair. A separate search, for the crystal's doping limits, found this defect lower, with a formation energy at the valence-band top of 2.25 eV at a charge of −1, though perhaps on another site. So a stable charge or a level may be missing or wrong here."]}, "run_times": {"this_property": ["Our DFT code, r²SCAN single point, 2 runs (16 atoms): 16 s (24 k-points) and 31 s (108 k-points) on 4 vCPUs (AMD EPYC).", "Our DFT code, r²SCAN single point with band energies (16 atoms, 72 k-points, bands at 81 k-points): 34 s on 16 vCPUs (AMD EPYC).", "Our DFT code, r²SCAN single point with band energies (16 atoms, 72 k-points, bands at 4 k-points): 26 s on 4 vCPUs (AMD EPYC).", "Our DFT code, HSE06 single point with band energies (16 atoms, 63 k-points, bands at 2 k-points): 2.1 min on 32 vCPUs (AMD EPYC).", "Our DFT code, r²SCAN single point with band energies (16 atoms, 63 k-points, bands at 4 k-points): 15 s on 4 vCPUs (AMD EPYC).", "Our DFT code, r²SCAN DFPT Γ-point phonons, permittivity and Born charges with their ground state (16 atoms, 72 k-points, further k-points of its own for the field's response): 3.1 min on 16 vCPUs (AMD EPYC).", "pydefect, finite-size charge corrections, 11 runs: 2 to 5 s each on 4 vCPUs, summing to 26 s.", "Its runs, timed or not, include those on the perfect crystal, and the semilocal search for the defect's structures."]}}